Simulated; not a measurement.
{"material": "amorphous Al₆₅Pb₂₅Si₁₀ oxide", "nominal_atomic_percent": {"Al": 26.8, "O": 58.76, "Pb": 10.31, "Si": 4.12}, "how_its_cells_were_made": "The learned potential PET-MAD-S 1.6 cooled 6 melts of about 97 atoms (starting temperature 3300 to 3900 K) at 72 to 85 K/ps, with its pressure corrected to DFT's, to 45% of their starting temperature, and then to 300 K in a few ps. VASP, in r²SCAN+rVV10 without spin, then relaxed each glass's atoms and volume at 0 K. Springs kept the hot anions from pairing. So fast a quench leaves more disorder than a real glass has, and the composition may really crystallise or unmix.", "cell": "Number 2 of 6. One cell's values scatter about the glass's.", "atoms_in_the_cell": {"Al": 26, "O": 57, "Pb": 10, "Si": 4}, "structure": {"method": "A learned potential's quench, last relaxed in r²SCAN+rVV10 by our DFT code.", "cubic_cell_side_angstrom": 11.168, "positions_angstrom": {"Al": [[9.76, 6.24, 4.96], [7.94, 0.13, 2.67], [2.38, 4.65, 8.0], [2.61, 8.79, 4.58], [1.5, 2.1, 8.52], [2.52, 10.2, 7.52], [10.54, 1.67, 3.98], [9.44, 4.26, 3.01], [0.65, 0.74, 5.9], [3.87, 9.9, 9.84], [0.98, 7.02, 6.62], [3.32, 4.3, 10.45], [4.79, 6.77, 4.56], [0.06, 3.98, 5.86], [8.1, 4.96, 0.09], [1.98, 0.06, 2.95], [1.27, 11.11, 11.08], [5.97, 3.4, 9.72], [2.06, 5.79, 4.06], [2.43, 7.16, 9.39], [6.94, 9.79, 9.28], [7.19, 5.18, 4.65], [5.27, 5.03, 6.96], [5.18, 4.91, 1.46], [8.37, 2.4, 0.53], [6.54, 2.7, 2.95]], "O": [[6.54, 10.96, 8.06], [9.46, 6.13, 3.07], [5.48, 1.8, 9.39], [1.42, 4.33, 4.73], [0.58, 8.67, 7.05], [1.03, 1.24, 9.94], [2.79, 9.92, 5.87], [2.82, 10.34, 11.09], [1.23, 0.72, 1.51], [2.85, 8.81, 8.78], [1.58, 6.31, 8.08], [8.36, 6.3, 10.25], [3.75, 5.46, 4.09], [3.45, 5.7, 9.39], [7.71, 3.95, 3.45], [7.55, 3.41, 10.49], [6.6, 10.21, 3.04], [10.65, 2.95, 2.81], [4.92, 4.02, 11.03], [10.34, 8.06, 4.81], [3.73, 0.04, 3.08], [9.45, 1.19, 11.11], [9.17, 8.86, 7.03], [2.68, 3.27, 9.21], [1.64, 9.48, 3.26], [9.78, 4.39, 4.81], [9.09, 0.79, 3.78], [7.36, 1.66, 1.74], [4.19, 8.32, 4.0], [1.09, 0.94, 4.18], [9.13, 3.97, 1.13], [5.24, 6.68, 6.29], [5.5, 9.51, 10.26], [1.61, 0.66, 7.37], [1.93, 7.22, 5.13], [6.78, 5.58, 1.08], [8.91, 10.31, 1.53], [6.34, 1.61, 4.27], [1.58, 6.45, 2.47], [3.63, 4.45, 6.81], [10.7, 10.62, 5.72], [5.12, 3.58, 2.55], [3.92, 11.04, 8.42], [1.94, 7.24, 11.09], [2.21, 4.65, 0.59], [4.05, 6.27, 1.33], [6.19, 4.18, 5.7], [0.98, 3.54, 7.48], [8.12, 6.35, 5.6], [10.96, 10.11, 11.03], [6.28, 6.38, 3.69], [10.81, 2.19, 5.71], [7.22, 8.2, 8.52], [5.18, 1.61, 6.75], [8.48, 10.01, 10.11], [6.01, 4.67, 8.51], [10.93, 5.86, 6.28]], "Pb": [[3.65, 3.26, 4.78], [6.06, 6.75, 9.82], [7.36, 2.21, 6.11], [0.43, 2.79, 0.75], [9.56, 7.97, 9.15], [5.2, 10.9, 4.84], [11.05, 8.36, 2.44], [4.7, 9.53, 1.9], [7.11, 8.32, 6.22], [7.64, 7.41, 2.26]], "Si": [[9.46, 10.72, 0.07], [2.44, 6.21, 1.09], [5.28, 0.82, 8.13], [10.46, 9.11, 6.11]]}}, "density": {"method": "The volume that VASP's r²SCAN+rVV10 gave after the learned potential's quench.", "known_error": "It was 4% from the measured density (root mean square) in 45 oxide glasses and dense films.", "g_per_cm3": 4.53}, "thermal_conductivity": {"method": "Calculated by the harmonic theory of Allen and Feldman, in r²SCAN+rVV10 without spin, by our plane-wave PAW DFT code. That relaxed the cell's atoms again at its volume, to 0.003 eV/Å, and found its force constants by perturbation theory, at 500 eV and Γ. They were interpolated to 4×4×4 wavevectors, with the long-ranged forces of the Born charges. A mode's diffusivity sums its couplings to the others by the heat flux, and we gave that sum's delta function a Gaussian's standard deviation of 1.3 meV, which is four spacings of the lower half of the modes. The modes have Bose–Einstein statistics, and the structure is frozen at every temperature. Anharmonicity, the long free paths of sound waves, any electrons' heat and a film's interfaces are left out.", "known_error": "It usually reads low, and it failed its check on films. For about 55 bulk oxide glasses at room temperature, it gave a median 0.8 of the measured value, and 0.65 to 1.1 for eight in ten. About a quarter of those were measured as diffusivities, which we multiplied by our own heat capacities. For 19 oxide and nitride films the median was 0.8 too, but that range was 0.5 to 1.6, and it predicted the changes between one laboratory's films no better than assuming none. In–Zn and In–Ga–Zn oxides read 0.45 to 0.75, and no oxide of Hf or Zr could be checked. Other temperatures are nearly unchecked, and the cold values can be much lower still, as Si₃N₄'s was at 100 K.", "at_300_k_w_per_m_k": 0.72, "along_x_y_and_z_at_300_k_w_per_m_k": [0.68, 0.716, 0.763], "by_temperature_w_per_m_k": {"100 K": 0.317, "150 K": 0.467, "200 K": 0.579, "250 K": 0.66, "300 K": 0.72, "400 K": 0.797, "500 K": 0.842, "600 K": 0.87}}, "dielectric_response": {"method": "Perturbation theory in r²SCAN+rVV10 by our DFT code, on a shifted 2×2×2 mesh, with the ions' part from the harmonic modes at Γ. One soft mode can dominate that part in a cell.", "known_error": "These weren't themselves checked against measurements. In 356 oxide cells both constants were a median 2% above those of a method in VASP, whose static constant erred by about 25% against measured oxides. That one was 1.6 to 1.8 times too high for five of nine films with much La or Zr, and only 0.4 to 0.6 of the four highest measured constants, those of Nb₂O₅, SrTa₂O₆, LaLuO₃ and a bismuth borate.", "electronic_dielectric_constant": 3.12, "static_dielectric_constant": 9.72, "mean_born_charges_e": {"Al": 2.69, "O": -1.93, "Pb": 2.73, "Si": 3.18}}, "run_times": ["r²SCAN+rVV10 relaxation, perturbation theory with a field and Allen–Feldman sums in our DFT code (97 atoms): 409 s on 16 vCPUs (AMD EPYC)."]}